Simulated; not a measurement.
{"material": "amorphous SiO₂/largely crystalline HfO₂ with an oxide layer of 75% Ba and 25% Yb", "family": "dipole layers between amorphous silica and largely crystalline hafnia", "design": {"dopant": "Yb", "codopant": "Ba", "share": 75}, "added_cations_1e14_per_cm2": {"Ba": 5.44, "Yb": 1.81}, "method": "Learned potentials made this structure. NEP89 quenched the two films, and PET-MAD relaxed them, and then, with every mass set to 25 u, melted the middle of the stack at 5000 K, held it at 3200 K for 4.5 ps, cooled it to 1400 K in 9 ps and then to 100 K, and relaxed it. r²SCAN in VASP at 420 eV (PAW, Γ point, dipole correction) then relaxed it for up to 12 steps, towards 0.12 eV/Å. Atoms tagged 0 stayed where the potentials put them, and those tagged 2 moved as one body. A threshold shift is the vacuum step of a blank, which is the same stack with a layer of HfO₂, less this stack's. The learned potential is poor for open 4f shells, so it melted Lu in place of Yb, and only the DFT relaxation tells the two apart. There Yb is trivalent, with its 4f electrons held in the core, so their levels are left out of the gap. Our DFT code has no PAW file of Eu, Gd or Yb with 4f in the core, so VASP calculated these cells. The undoped ones are our DFT code's.", "check_against_measurements": "This method missed its check: for six elements, differences between mean shifts were 0.32 V off, where 0.25 was allowed and predicting no change gives 0.44. That supports a large change's direction, and not its size. The other quantities are unchecked. No measured shift was compared for Ba. No measured shift was compared for Yb.", "limits": "There is no silicon channel, gate metal or fixed charge, and the layer was put at the interface by hand. The potentials have no explicit long-range electrostatics. PET-MAD's energies favour large dipoles more than r²SCAN's do, so it probably exaggerates differences between layers. The slab's free faces can set its gap. The melt's height is fixed by an assumed volume for each oxide, which the added thickness mostly repeats.", "note": "This is one small glass. Its step scatters from glass to glass by 0.6 to 1.2 V, depending on the layer, so only the mean of many is a prediction. A state's shares are of its weight inside VASP's PAW spheres, and another division would give other shares.", "zero_of_the_shifts": "The blank only adds HfO₂ to HfO₂, which should shift nothing, yet its vacuum step lies 0.26 ± 0.05 V from that of the stack with no layer, for an unknown cause. So the zero of these shifts is unsure by about that much, and those from the blank were mostly more negative than the measured ones.", "threshold_shift_of_all_cells_V": {"mean": -1.179, "standard_error": 0.086, "cells": 127, "mean_from_the_stack_with_no_layer": -0.911}, "r2SCAN": {"vacuum_step_hafnia_less_silica_eV": 0.802, "slab_gap_eV": 3.037, "highest_filled_state_shares": {"O": 0.92, "Si": 0.0, "Hf": 0.07, "Ba": 0.0, "Yb": 0.01}, "lowest_empty_state_shares": {"O": 0.48, "Si": 0.51, "Hf": 0.0, "Ba": 0.01, "Yb": 0.0}, "threshold_shift_V": -1.768, "largest_force_left_eV_per_angstrom": 0.816, "dopants": {"Ba": {"effective_coordination_number": 5.18, "oxygen_bond_angstrom": 2.697, "share_of_its_oxygens_on_Si": 0.63, "share_of_its_oxygens_on_Hf": 0.63}, "Yb": {"effective_coordination_number": 5.74, "oxygen_bond_angstrom": 2.246, "share_of_its_oxygens_on_Si": 0.36, "share_of_its_oxygens_on_Hf": 0.73}}, "Si_O_Si_bridges": 39, "oxygens_on_one_Si": 18, "O_O_bonds": 0}, "HSE06_on_that_structure": {"slab_gap_eV": 3.971}, "structure_from_the_learned_potentials": {"cell_angstrom": [10.5, 10.5, 29.0], "elements": "O Si Si Si O O O Si O O O O O O O Si O O Si Si O O Si O O Si O O Si O Si O Si O Si O O O Si O O O O O Si Si O O O Si O O O O Si O O Si O O O O O Si O Si O Si Si Si O O O O Hf O O O Hf Hf O Hf O Hf Hf O O Hf O O O O Hf O O O O Hf Hf O O O Hf O O Hf O O O O Hf O Hf Hf O O Hf Hf Hf O O O O O O O O O Hf O O Hf Hf Hf Hf O O O O Hf O O O O O Ba Ba Ba O O Ba Ba Yb O O Yb O O O Ba O", "tags": "00010101100101010011101101110001011110000001000010010101011110101100010112121211111222221212111212222222112122211212121121221211112122121122211111111111111111111", "positions_angstrom": [[7.743, 0.365, 5.377], [9.655, 6.299, 7.996], [7.18, 1.645, 6.252], [0.071, 3.628, 11.796], [1.966, 5.513, 5.579], [2.838, 3.961, 9.569], [10.245, 7.582, 7.211], [1.999, 9.177, 10.132], [1.424, 0.13, 10.727], [6.762, 8.245, 5.182], [7.498, 1.3, 7.83], [9.437, 0.472, 10.152], [8.402, 5.485, 7.345], [1.118, 0.08, 15.772], [0.429, 5.288, 7.917], [5.084, 2.136, 11.861], [3.124, 0.401, 6.603], [3.268, 7.054, 7.341], [7.853, 9.406, 14.03], [2.972, 3.994, 11.186], [6.67, 5.612, 12.22], [9.973, 4.476, 5.625], [5.393, 4.842, 12.911], [1.842, 9.59, 18.261], [5.882, 6.712, 7.17], [9.921, 7.476, 10.693], [8.682, 8.508, 10.773], [7.031, 10.157, 9.98], [1.796, 0.036, 7.473], [5.55, 1.588, 6.052], [4.544, 6.226, 7.928], [0.753, 8.129, 10.122], [3.195, 3.532, 8.02], [9.211, 4.469, 11.614], [9.742, 3.793, 14.531], [3.442, 2.521, 11.735], [8.157, 4.217, 14.326], [1.057, 1.199, 8.368], [6.973, 10.341, 8.379], [4.412, 6.795, 5.043], [4.245, 4.676, 7.546], [9.366, 8.758, 5.191], [4.045, 2.17, 8.128], [1.522, 4.422, 11.809], [7.913, 9.271, 5.772], [8.308, 4.665, 5.948], [7.144, 5.593, 5.144], [2.264, 9.379, 8.519], [10.016, 3.008, 15.88], [2.872, 6.86, 5.764], [5.365, 10.351, 8.021], [4.959, 6.37, 9.46], [7.734, 9.245, 7.42], [3.156, 8.794, 11.12], [6.051, 6.814, 5.558], [0.297, 2.568, 10.573], [7.751, 3.126, 5.922], [8.362, 10.064, 10.954], [5.656, 3.232, 13.056], [6.442, 9.856, 14.698], [8.012, 10.232, 12.521], [1.903, 3.441, 7.008], [10.085, 6.86, 12.135], [0.908, 4.65, 6.485], [9.281, 6.48, 9.538], [1.783, 9.33, 16.616], [0.64, 10.018, 6.502], [0.274, 8.526, 6.011], [4.538, 0.976, 7.17], [0.43, 1.117, 9.906], [1.712, 7.989, 5.373], [4.084, 5.013, 11.888], [3.563, 0.816, 20.077], [2.159, 5.719, 22.136], [8.978, 2.121, 19.94], [10.132, 2.224, 21.929], [1.077, 7.896, 16.32], [2.16, 9.22, 22.139], [5.376, 1.963, 19.657], [5.528, 5.386, 16.314], [4.952, 1.051, 17.747], [7.467, 5.503, 19.771], [7.922, 7.748, 13.782], [3.626, 9.218, 23.536], [6.29, 0.475, 22.434], [7.406, 2.226, 22.137], [4.878, 5.724, 21.952], [6.29, 7.473, 22.434], [2.059, 2.171, 17.532], [4.921, 0.472, 23.909], [3.872, 3.187, 19.071], [7.736, 3.975, 23.953], [10.4, 9.276, 19.535], [3.734, 4.823, 16.829], [6.144, 4.127, 20.314], [7.403, 9.225, 22.139], [1.384, 3.812, 20.284], [3.626, 2.218, 23.536], [8.883, 2.223, 23.517], [10.175, 7.474, 23.884], [7.734, 0.476, 23.952], [10.131, 5.722, 21.929], [3.625, 5.718, 23.534], [4.878, 9.224, 21.953], [6.208, 0.28, 20.395], [2.066, 2.159, 19.486], [2.478, 7.468, 23.952], [7.892, 1.478, 15.954], [2.478, 3.968, 23.952], [4.921, 7.47, 23.909], [1.046, 0.468, 22.417], [4.015, 1.756, 15.145], [9.772, 0.772, 16.377], [1.046, 3.968, 22.414], [9.82, 9.786, 17.675], [2.477, 0.468, 23.957], [3.886, 2.593, 16.917], [8.883, 5.722, 23.516], [8.6, 5.904, 13.111], [5.956, 3.358, 16.278], [10.176, 3.97, 23.885], [6.964, 9.278, 17.836], [10.173, 0.473, 23.885], [4.921, 3.972, 23.91], [1.429, 7.928, 20.24], [4.879, 2.225, 21.953], [8.83, 0.041, 20.086], [6.509, 7.34, 20.323], [2.965, 9.434, 19.976], [9.112, 9.801, 14.951], [2.16, 2.217, 22.138], [7.312, 9.151, 19.741], [1.045, 7.469, 22.414], [8.882, 9.223, 23.517], [5.103, 9.212, 17.105], [7.405, 5.724, 22.137], [8.947, 7.859, 19.411], [5.433, 7.357, 16.492], [7.736, 7.473, 23.951], [6.29, 3.974, 22.435], [10.131, 9.223, 21.929], [4.339, 8.624, 18.85], [1.049, 0.435, 20.303], [7.246, 2.221, 18.913], [9.76, 1.96, 18.186], [7.022, 4.44, 9.746], [2.653, 0.355, 13.578], [3.326, 5.63, 19.695], [5.18, 0.769, 12.672], [8.887, 4.173, 19.799], [2.217, 6.2, 14.981], [5.444, 8.079, 11.262], [6.092, 1.566, 14.712], [7.149, 5.373, 17.744], [10.433, 2.917, 13.279], [7.981, 3.197, 17.155], [10.284, 5.354, 14.386], [5.859, 2.483, 10.536], [5.054, 5.525, 14.321], [8.858, 7.688, 16.663], [3.326, 9.276, 16.032]]}, "structure_after_r2SCAN": {"cell_angstrom": [10.5, 10.5, 29.0], "elements": "O Si Si Si O O O Si O O O O O O O Si O O Si Si O O Si O O Si O O Si O Si O Si O Si O O O Si O O O O O Si Si O O O Si O O O O Si O O Si O O O O O Si O Si O Si Si Si O O O O Hf O O O Hf Hf O Hf O Hf Hf O O Hf O O O O Hf O O O O Hf Hf O O O Hf O O Hf O O O O Hf O Hf Hf O O Hf Hf Hf O O O O O O O O O Hf O O Hf Hf Hf Hf O O O O Hf O O O O O Ba Ba Ba O O Ba Ba Yb O O Yb O O O Ba O", "tags": "00010101100101010011101101110001011110000001000010010101011110101100010112121211111222221212111212222222112122211212121121221211112122121122211111111111111111111", "positions_angstrom": [[7.743, 0.365, 5.377], [9.655, 6.299, 7.996], [7.18, 1.645, 6.252], [0.255, 3.478, 11.888], [1.966, 5.513, 5.579], [2.736, 3.923, 9.527], [10.245, 7.582, 7.211], [2.022, 8.993, 10.087], [1.17, -0.196, 10.659], [6.762, 8.245, 5.182], [7.498, 1.3, 7.83], [9.302, 0.863, 10.199], [8.402, 5.485, 7.345], [1.136, -0.542, 15.372], [0.429, 5.288, 7.917], [5.203, 1.768, 11.508], [3.124, 0.401, 6.603], [3.268, 7.054, 7.341], [7.795, 9.014, 13.803], [3.053, 3.739, 11.104], [6.788, 5.274, 11.854], [9.973, 4.476, 5.625], [5.583, 4.462, 12.595], [1.983, 8.94, 17.764], [5.882, 6.712, 7.17], [10.096, 7.451, 10.562], [9.29, 8.83, 10.444], [7.117, 9.98, 9.932], [1.796, 0.036, 7.473], [5.55, 1.588, 6.052], [4.544, 6.226, 7.928], [1.057, 7.682, 9.958], [3.195, 3.532, 8.02], [9.456, 4.318, 11.415], [9.67, 3.825, 14.491], [3.57, 2.217, 11.436], [8.09, 4.202, 14.122], [1.057, 1.199, 8.368], [6.973, 10.341, 8.379], [4.412, 6.795, 5.043], [4.245, 4.676, 7.546], [9.366, 8.758, 5.191], [4.045, 2.17, 8.128], [1.748, 4.216, 12.016], [7.913, 9.271, 5.772], [8.308, 4.665, 5.948], [7.144, 5.593, 5.144], [2.264, 9.379, 8.519], [9.912, 3.536, 16.032], [2.872, 6.86, 5.764], [5.365, 10.351, 8.021], [4.946, 6.379, 9.449], [7.734, 9.245, 7.42], [3.175, 8.782, 11.128], [6.051, 6.814, 5.558], [0.71, 2.404, 10.747], [7.751, 3.126, 5.922], [8.466, 10.122, 10.876], [5.871, 2.849, 12.659], [6.422, 9.517, 14.525], [8.046, 10.039, 12.438], [1.903, 3.441, 7.008], [10.074, 6.905, 12.019], [0.908, 4.65, 6.485], [9.204, 6.509, 9.51], [1.948, 8.717, 16.133], [0.64, 10.018, 6.502], [0.274, 8.526, 6.011], [4.538, 0.976, 7.17], [0.434, 1.053, 9.918], [1.712, 7.989, 5.373], [4.272, 4.693, 11.624], [3.595, 0.092, 19.46], [2.191, 4.9, 21.609], [9.074, 1.278, 19.479], [10.164, 1.405, 21.402], [1.284, 7.287, 15.801], [2.192, 8.4, 21.612], [5.474, 1.214, 19.139], [5.752, 4.884, 15.966], [5.105, 0.466, 17.154], [7.64, 4.82, 19.405], [7.654, 7.473, 13.249], [3.658, 8.399, 23.009], [6.322, -0.344, 21.907], [7.437, 1.407, 21.61], [4.909, 4.905, 21.425], [6.322, 6.654, 21.907], [2.201, 1.599, 16.888], [4.952, -0.347, 23.382], [3.928, 2.442, 18.602], [7.768, 3.156, 23.426], [10.444, 8.439, 19.158], [3.954, 4.302, 16.492], [6.286, 3.348, 19.802], [7.434, 8.406, 21.612], [1.394, 2.949, 19.759], [3.657, 1.399, 23.009], [8.914, 1.404, 22.99], [10.206, 6.655, 23.356], [7.766, -0.343, 23.425], [10.163, 4.904, 21.402], [3.656, 4.899, 23.007], [4.909, 8.405, 21.426], [6.211, -0.507, 19.878], [2.043, 1.359, 18.84], [2.509, 6.649, 23.425], [8.323, 1.14, 15.414], [2.51, 3.149, 23.425], [4.953, 6.651, 23.382], [1.078, -0.35, 21.89], [4.186, 1.504, 14.629], [9.847, -0.049, 16.11], [1.077, 3.149, 21.887], [9.906, 8.929, 17.302], [2.509, -0.351, 23.43], [4.04, 2.121, 16.486], [8.914, 4.903, 22.989], [8.637, 5.722, 12.769], [6.16, 2.828, 15.931], [10.208, 3.151, 23.358], [7.122, 8.646, 17.333], [10.205, -0.346, 23.358], [4.953, 3.153, 23.383], [1.495, 7.131, 19.702], [4.91, 1.406, 21.426], [8.851, -0.766, 19.62], [6.504, 6.567, 19.829], [3.086, 8.71, 19.445], [9.082, 9.075, 14.741], [2.192, 1.398, 21.611], [7.299, 8.382, 19.235], [1.077, 6.65, 21.887], [8.913, 8.404, 22.99], [5.3, 8.73, 16.534], [7.436, 4.905, 21.61], [8.953, 7.024, 19.026], [5.616, 6.84, 15.969], [7.767, 6.654, 23.424], [6.322, 3.155, 21.908], [10.162, 8.404, 21.402], [4.519, 8.095, 18.289], [1.088, -0.366, 19.804], [7.389, 1.353, 18.45], [10.096, 1.145, 17.82], [7.039, 4.193, 9.533], [2.754, 0.016, 13.303], [3.318, 4.859, 19.208], [5.317, 0.372, 12.251], [8.908, 3.34, 19.164], [2.386, 5.518, 14.591], [5.488, 8.024, 11.314], [6.301, 1.242, 14.378], [7.278, 4.815, 17.4], [10.41, 2.816, 13.364], [8.144, 2.695, 16.933], [10.245, 5.312, 14.041], [5.958, 2.141, 10.17], [5.194, 5.033, 14.016], [9.069, 6.825, 16.294], [3.465, 8.816, 15.499]]}, "run_times": ["melt and quench of 2 cells with the learned potential PET-MAD, 64 runs (161 atoms): 2,278 to 5,481 s each on 4 vCPUs (AMD EPYC, Intel Xeon).", "r²SCAN relaxation in VASP, 127 runs (161 atoms): 1,347 to 9,140 s each on 16 vCPUs (AMD EPYC, Intel Xeon).", "HSE06 single point in VASP, 4 runs (161 atoms): 1,898 to 2,344 s each on 16 vCPUs (AMD EPYC)."]}